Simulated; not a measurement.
{"formula": "Sr12MgAu5", "space_group": "Immm", "property": "relaxed structure and formation energy", "method": {"name": "r²SCAN", "program": "dft", "known_error": "On alloys and other crystals with few anions or none in our tests, it missed measured formation enthalpies by 0.05 eV per atom and volumes by 1.5% on average. Its competing phases and elements may have used any of our builds. Put on one zero, their energies agreed within 0.13 meV per atom in nine of ten, but about one magnetic run in fifty ended in another state."}, "notes": ["A learned potential took the relaxation's first steps, and DFT finished it. No distortion of lower symmetry was looked for, except any that an order of spins or orbitals brings, so the crystal may be unstable against one.", "The values with spin–orbit coupling rest on a further run, with no atom moved and the spins started along c. All the others leave it out.", "The hull is built from a list of measured and predicted phases of these elements, in the same method. Most of those were relaxed by a learned potential and then loosely by DFT, which in a few left the potential's cell as it was.", "In our tests the cohesive energies of 22 transition metals missed by 0.4 eV per atom on average, and a compound carries its elements' errors in proportion.", "The states at the Fermi level are averaged over about 0.1 eV.", "A label such as Sr1 counts that element's sites, in the structure's order.", "The formation energy is relative to fcc Sr (ferromagnetic in r²SCAN, unlike the real metal; the moments lower that metal by about 8 meV per Sr atom), hcp Mg and fcc Au.", "Our list of phases has no other structure of this formula, so none was compared.", "r²SCAN can give a metal moments that are too large, or that the real one lacks, and can choose the wrong order."], "caution": "Some of these results are doubtful; see the notes after them.", "values": {"formation_energy_eV_per_atom": -0.464, "energy_above_hull_meV_per_atom": 44, "cohesive_energy_eV_per_atom": 2.71, "band_gap_eV": 0.0, "states_at_fermi_level_per_eV_per_atom": 0.82, "unenhanced_sommerfeld_coefficient_mJ_per_K2_per_mol_of_atoms": 1.94, "density_g_per_cm3": 5.03, "volume_Å3_per_atom": 37.77, "magnetic_order": "ferromagnetic", "kind_of_order_is_decided_in_this_method": false, "net_moment_μB_per_formula_unit": 0.2, "formation_energy_with_spin_orbit_eV_per_atom": -0.467, "band_gap_with_spin_orbit_eV": 0.0, "states_at_fermi_level_with_spin_orbit_per_eV_per_atom": 0.87, "dimensions_of_bonding": 3, "is_polar": false, "nearest_neighbours_Å": {"Au–Au": 2.96, "Sr–Au": 3.14, "Sr–Mg": 3.8}, "neighbours": {"Sr1": "3 Au (1 at 3.15, 1 at 3.34 and 1 at 3.93 Å, the nearest two 71° apart), 1 Mg at 3.83 Å and 9 Sr at 3.98 to 4.24 Å", "Sr2": "3 Au (1 at 3.14 and 2 at 3.26 Å), 1 Mg at 3.80 Å and 8 Sr at 3.84 to 4.24 Å", "Sr3": "4 Au (2 at 3.29, 1 at 3.49 and 1 at 3.55 Å), 7 Sr (1 at 3.86, 2 at 3.98 and 4 at 4.24 Å) and 1 Mg at 4.25 Å", "Mg": "12 Sr (4 at 3.80, 4 at 3.83 and 4 at 4.25 Å) [icosahedron]", "Au1": "8 Sr (4 at 3.34 and 4 at 3.55 Å)", "Au2": "8 Sr (2 at 3.15, 4 at 3.26 and 2 at 3.49 Å) and 1 Au at 3.61 Å", "Au3": "1 Au at 2.96 Å and 8 Sr (2 at 3.14, 4 at 3.29 and 2 at 3.93 Å)"}, "lowest_mixture_of_other_formulas": [{"formula": "Sr7Au3", "space_group": "Pnma", "share_of_atoms": 0.909, "formation_energy_eV_per_atom": -0.539, "structure_is_by_analogy": true}, {"formula": "SrMg2", "space_group": "P6_3/mmc", "share_of_atoms": 0.076, "formation_energy_eV_per_atom": -0.111, "structure_is_from": "the Materials Project"}, {"formula": "SrMgAu", "space_group": "Pnma", "share_of_atoms": 0.015, "formation_energy_eV_per_atom": -0.631, "structure_is_from": "OQMD"}], "energy_above_that_mixture_meV_per_atom": 44}, "structure": {"cell": {"a": 10.397, "b": 11.111, "c": 11.772}, "sites": [["Sr", "8l", 0, 0.1837, 0.2756], ["Sr", "8m", 0.3154, 0, 0.1635], ["Sr", "8n", 0.2133, 0.3262, 0], ["Mg", "2a", 0, 0, 0], ["Au", "2c", 0.5, 0.5, 0], ["Au", "4h", 0, 0.3376, 0.5], ["Au", "4j", 0.5, 0, 0.3745]], "relaxed_in": "r²SCAN", "before_relaxation": {"source": "a calculated one from the Alexandria database", "space_group": "Immm", "cell": {"a": 10.404, "b": 11.001, "c": 11.923}, "sites": [["Sr", "8l", 0, 0.1875, 0.2689], ["Sr", "8m", 0.3136, 0, 0.1641], ["Sr", "8n", 0.2167, 0.3248, 0], ["Mg", "2a", 0, 0, 0], ["Au", "2c", 0.5, 0.5, 0], ["Au", "4h", 0, 0.3344, 0.5], ["Au", "4j", 0.5, 0, 0.3734]]}}, "notes_on_the_results": {"notes": ["The Sr₇Au₃ in the mixture lies 2 meV per atom below a measured form, which is in space group P6_3mc (COD 1510514).", "The magnetic order is undecided, since no order with opposed spins was tried."]}, "run_times": {"relaxation_and_ground_state": ["The learned potential PET-MAD, first guess at the structure, which DFT may not use (18 atoms): 11 s on 4 vCPUs (AMD EPYC).", "r²SCAN single point, 2 runs (18 atoms): 20 s (72 k-points, light settings) and 56 s (16 k-points, spin-polarised) on 4 vCPUs (AMD EPYC).", "r²SCAN single point, 2 runs (18 atoms, 72 k-points, spin-polarised, light settings): 30 to 79 s each on 16 vCPUs.", "r²SCAN relaxation, 4 runs (18 atoms): from 17 s (72 k-points, 4 steps) to 80 s (72 k-points, spin-polarised, 5 steps) on 16 vCPUs (AMD EPYC), summing to 3.2 min.", "r²SCAN single point with band energies (18 atoms, 5×5×5 k-mesh, bands at 92 k-points, spin-polarised): 2.0 min on 16 vCPUs (AMD EPYC).", "r²SCAN single point with density of states (18 atoms, 3×3×3 k-mesh, 6×6×6 k-mesh for the density of states, spin-polarised): 32 s on 16 vCPUs (AMD EPYC).", "r²SCAN+SOC single point with density of states (18 atoms, 3×3×3 k-mesh, 6×6×6 k-mesh for the density of states): 5.8 min on 16 vCPUs (Intel Xeon).", "Together these used 3.7 vCPU-hours."]}}